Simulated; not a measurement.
{"formula": "NaCuUS3", "space_group": "Cmcm", "property": "effective masses", "method": {"name": "r²SCAN without spin–orbit coupling or phonons, as the bare bands' conductivity masses, averaged over each edge's carriers at 300 K", "program": "The DFT code and BoltzTraP2 26.3.1", "known_error": "We have no test on magnets or on bands as narrow as its holes', whose masses depend strongly on the functional, and whose real carriers often hop as small polarons."}, "notes": ["A carrier's mass is the harmonic mean over directions.", "The distance to the next band is the least at one k-point, among the states within 0.1 eV of the edge.", "A density-of-states mass is that of one band with both spins which would hold as many carriers.", "The moments are held in their order, which a real crystal may have lost at 300 K. Another order, even of nearly the same energy, can halve or double a heavy mass.", "In reality an actinide's 5f bands are much changed by spin–orbit coupling and by correlation, which are left out, so the figures for any edge that is made of them are only a rough guide.", "Coordinates of k are in the reciprocal axes of the conventional cell.", "The remaining notes are on the crystal's structure and ground state.", "A partly filled 5f shell has several states in r²SCAN, and a calculation can end in one that is up to 0.1 eV per atom above the lowest, with another gap and another ranking of the magnetic orders.", "The ground state's moments on uranium are the spins alone, without the orbital moments that spin–orbit coupling brings. The real moments on uranium, and their order, may be quite different, or they may vanish.", "r²SCAN puts the filled 5f levels of uranium too high and the empty ones too low, so the real gap may be much wider than r²SCAN's.", "With spin–orbit coupling a gap in r²SCAN is usually too narrow, so it needn't be nearer the real one than the gap without.", "r²SCAN can choose the wrong magnetic order, or give one to a crystal that really has none."], "caution": "Some of these results are doubtful; see the notes after them.", "values": {"electron_mass_mₑ": 2.7, "electron_masses_by_direction_mₑ": {"along c": 1.2, "along a": 4.1, "along b": 17}, "electron_density_of_states_mass_mₑ": 3.3, "effective_density_of_conduction_states_at_300_K_per_cm3": 1.5e+20, "conduction_bottom_at": "near k = (0.38, 1, 0)", "distance_to_the_next_conduction_band_of_its_spin_eV": 0.25, "distance_to_the_conduction_bottom_of_the_other_spin_eV": 0.99, "hole_mass_mₑ": 7.1, "hole_masses_by_direction_mₑ": {"along c": 3.9, "along a": 7.2, "along b": 42}, "hole_density_of_states_mass_mₑ": 7.6, "effective_density_of_valence_states_at_300_K_per_cm3": 5.3e+20, "valence_top_at": "near k = (0.1, 0, 0)", "distance_to_the_next_valence_band_of_its_spin_eV": 0.0, "distance_to_the_valence_top_of_the_other_spin_eV": 0.8}, "structure": {"cell": {"a": 3.92, "b": 12.781, "c": 10.392}, "sites": [["Na", "4c", 0, 0.2505, 0.25], ["Cu", "4c", 0, 0.5286, 0.25], ["U", "4a", 0, 0, 0], ["S", "4c", 0, 0.9254, 0.25], ["S", "8f", 0, 0.3656, 0.5733]], "relaxed_in": "r²SCAN", "starting_structure": "a calculated one from the Alexandria database"}, "ground_state": {"method": "r²SCAN", "program": "dft", "energy_above_hull_meV_per_atom": 0, "magnetic_order": "ferromagnetic", "kind_of_order_is_decided_in_this_method": false}, "notes_on_the_results": {"notes": ["Spin–orbit coupling, which is left out, takes much of r²SCAN's gap, so the real masses may be far from these, and even several times lighter.", "The gap of these bands, 0.39 eV, is well under HSE06's, 2.22, so their edges may be other states than the real ones, or have other shapes.", "The remaining notes are on the crystal's structure and ground state.", "The magnetic order is undecided, since the lowest states are too close to rank with confidence."]}, "run_times": {"this_property": ["r²SCAN single point with band energies, 6 runs (12 atoms, 640 k-points, spin-polarised): from 20 s (bands at 2 k-points) to 88 s (bands at 266 k-points) on 16 vCPUs, summing to 5.0 min.", "BoltzTraP2, band interpolation and Boltzmann transport (12 atoms, 8 bands, 529 irreducible k-points): 10 s on 4 vCPUs (AMD EPYC).", "Together these used 80 vCPU-minutes."]}}